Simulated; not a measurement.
{"formula": "Hf2FeB2", "space_group": "Cmmm", "property": "orbital make-up of the electronic states", "method": {"name": "r²SCAN, with Löwdin's projections of the states", "program": "our DFT code", "known_error": "In our tests on 61 crystals, our DFT code and VASP agreed within 0.05 eV on a centre and 1 point on a share nine times in ten, but another choice of orbitals often changes a share by 10 to 60% of itself, and typically moves a centre by 0.1 eV, or by 0.3 for an early metal's d and 0.7 for a metal's p."}, "notes": ["Our DFT code projects the states on free atoms' orbitals, made orthogonal by Löwdin's method, and our own script averages over energy, so counts and shares are approximate.", "A shell's centre is the mean energy of the middle 80% of its filled states, over all its element's atoms, and its marks are the means around their 10% and 90% points. Its count includes its share of the bonds, so a formally empty shell has one too.", "Energies are from the Fermi level, and states are counted down to −12 eV, or −17 for Hf 5d and B 2p. A shell may have gaps between its marks, so its centre is a mean and needn't be a level. Weight in a distant band can pull a mark far out, and the centre too.", "Densities of states are of both spins, and are converged to about 5%, except beside narrow peaks and in dips. Those at the Fermi level are averaged over about 0.1 eV, so beside a steep edge they take in its tail.", "The rest of the states lies in shells that aren't named, such as most elements' outer s, or in no orbital, as between the atoms. Most metals' empty p shells aren't projected on, so their neighbours' counts and shares take in part of that weight.", "These states are calculated without spin–orbit coupling, which would split Hf 5d.", "The remaining notes are on the crystal's structure and ground state.", "r²SCAN puts the magnetic metals Cr, Fe and Co too low in energy beside many of their compounds, so one that has been made can seem unstable, most of all where that element is among its competing phases.", "r²SCAN can give a metal moments that are too large, or that the real one lacks, and can choose the wrong order."], "values": {"filled_shells": {"Hf 5d": {"electrons_per_atom": 3.0, "centre_eV": -2.68, "lower_mark_eV": -6.9, "upper_mark_eV": -0.6}, "Fe 3d": {"electrons_per_atom": 6.8, "centre_eV": -1.7, "lower_mark_eV": -3.1, "upper_mark_eV": -0.5}, "B 2p": {"electrons_per_atom": 2.6, "centre_eV": -3.73, "lower_mark_eV": -7.9, "upper_mark_eV": -1.2}}, "states_at_the_fermi_level_per_eV_per_atom": 0.42, "mean_states_per_eV_per_atom_in_ranges_from_the_fermi_level": {"−1.5 to 0 eV": 0.77, "−0.3 to 0 eV": 0.49, "0 to 0.3 eV": 0.41, "0 to 1.5 eV": 0.34}, "shares_at_the_fermi_level_percent": {"Hf 5d": 41, "Fe 3d": 39, "B 2p": 12, "the rest": 8}, "states_at_the_fermi_level_per_eV_per_atom_of_its_element": {"Hf 5d": 0.44, "Fe 3d": 0.82, "B 2p": 0.12}}, "structure": {"cell": {"a": 3.164, "b": 11.563, "c": 3.373}, "sites": [["Hf", "4i", 0, 0.1318, 0], ["Fe", "2c", 0.5, 0, 0.5], ["B", "4j", 0, 0.2908, 0.5]], "relaxed_in": "r²SCAN", "starting_structure": "a calculated one from the Open Quantum Materials Database"}, "ground_state": {"method": "r²SCAN", "program": "our DFT code", "energy_above_hull_meV_per_atom": 76, "magnetic_order": "antiferromagnetic"}, "notes_on_the_results": {"notes": ["Within 1.5 eV of the Fermi level the density of states, per eV and atom and averaged over about 0.1 eV, is highest (1.37) at the lower end of that range. Within 1.5 eV of the Fermi level it is lowest (0.21) at +1.35 eV."]}, "run_times": {"this_property": ["Our DFT code, r²SCAN single point with density of states (10 atoms, 363 k-points, 2,394-point k-mesh for the density of states, spin-polarised): 35 s on 16 vCPUs (AMD EPYC)."]}}